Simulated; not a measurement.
{"formula": "Cs2RbGdF6", "space_group": "Fm-3m", "property": "relaxed structure and formation energy", "method": {"name": "r²SCAN", "program": "dft", "known_error": "On oxides and halides in our tests, it missed measured formation enthalpies by 0.07 eV per atom and volumes by 1% on average. Its competing phases and elements may have used any of our builds. Put on one zero, their energies agreed within 0.13 meV per atom in nine of ten, but about one magnetic run in fifty ended in another state."}, "notes": ["A learned potential took the relaxation's first steps, and DFT finished it. No distortion of lower symmetry was looked for, except any that an order of spins or orbitals brings, so the crystal may be unstable against one.", "The hull is built from a list of measured and predicted phases of these elements, in the same method. Most of those were relaxed by a learned potential and then loosely by DFT, which in a few left the potential's cell as it was.", "The formation energy is relative to bcc Cs, bcc Rb, ferromagnetic hcp Gd and F₂ molecules.", "The gap of a halide in r²SCAN is typically 25 to 35% too narrow, by our tests.", "r²SCAN can choose the wrong magnetic order, or give one to a crystal that really has none."], "caution": "Some of these results are doubtful; see the notes after them.", "values": {"formation_energy_eV_per_atom": -3.511, "energy_above_hull_meV_per_atom": 17, "cohesive_energy_eV_per_atom": 4.65, "band_gap_eV": 6.07, "gap_is_direct": true, "least_direct_gap_eV": 6.07, "density_g_per_cm3": 4.48, "volume_Å3_per_atom": 23.06, "magnetic_order": "ferromagnetic", "kind_of_order_is_decided_in_this_method": false, "net_moment_μB_per_formula_unit": 7.0, "dimensions_of_bonding": 3, "is_polar": false, "nearest_neighbours_Å": {"Gd–F": 2.21, "Rb–F": 2.66, "Cs–F": 3.45}, "neighbours": {"Cs": "12 F at 3.45 Å [CsF₁₂ cuboctahedron]", "Rb": "6 F at 2.66 Å [RbF₆ octahedron]", "Gd": "6 F at 2.21 Å [GdF₆ octahedron]", "F": "1 Gd at 2.21 Å, 1 Rb at 2.66 Å and 4 Cs at 3.45 Å"}, "lowest_mixture_of_other_formulas": [{"formula": "Cs2GdF5", "space_group": "Pnma", "share_of_atoms": 0.4, "formation_energy_eV_per_atom": -3.685, "structure_is_by_analogy": true}, {"formula": "Rb2GdF5", "space_group": "Pnma", "share_of_atoms": 0.4, "formation_energy_eV_per_atom": -3.698, "structure_is_by_analogy": true}, {"formula": "CsF", "space_group": "Fm-3m", "share_of_atoms": 0.2, "formation_energy_eV_per_atom": -2.856, "structure_is_from": "the Materials Project"}], "energy_above_that_mixture_meV_per_atom": 14}, "structure": {"cell": {"a": 9.734}, "sites": [["Cs", "8c", 0.25, 0.25, 0.25], ["Rb", "4a", 0, 0, 0], ["Gd", "4b", 0.5, 0.5, 0.5], ["F", "24e", 0.2732, 0, 0]], "relaxed_in": "r²SCAN", "before_relaxation": {"source": "a calculated one from the Open Quantum Materials Database", "space_group": "Fm-3m", "cell": {"a": 9.495}, "sites": [["Cs", "8c", 0.25, 0.25, 0.25], ["Rb", "4a", 0, 0, 0], ["Gd", "4b", 0.5, 0.5, 0.5], ["F", "24e", 0.2704, 0, 0]]}}, "notes_on_the_results": {"notes": ["The lowest orders that were compared lie within 1 meV per magnetic atom of each other, so in this method the crystal would order only below about 10 K, if at all, unless other pairs of spins couple more strongly.", "The crystal lies 17 meV per atom above another structure of this formula, one built by analogy with a form of Cs₂RbBiF₆, in space group P2_1/c. That structure has a formation energy of −3.528 eV per atom and 22.8 Å³ per atom, and is listed with 20 atoms in its primitive cell. On its own mesh of k-points, that structure's gap is 6.3 eV in r²SCAN (a full calculation may find another magnetic order, and a gap that differs by about 1 eV).", "The relaxed crystal is itself among the listed phases, one built by analogy with a form of Cs₂RbYF₆.", "The magnetic order is undecided, since the lowest states are too close to rank with confidence.", "The band gap is direct, at Γ. Both edges of the gap belong to the majority spin."]}, "run_times": {"relaxation_and_ground_state": ["The learned potential PET-OMat, first guess at the structure, which DFT may not use (10 atoms): 16 s on 4 vCPUs (Intel Xeon).", "r²SCAN single point, 5 runs (spin-polarised): from 10 s (10 atoms, 4×4×4 k-mesh, light settings) to 21 s (20 atoms, 32 k-points, light settings) on 4 vCPUs (Intel Xeon), summing to 78 s.", "r²SCAN single point (20 atoms, 108 k-points, spin-polarised): 14 s on 16 vCPUs (Intel Xeon).", "r²SCAN relaxation (10 atoms, 4×4×4 k-mesh, spin-polarised, 5 steps): 22 s on 4 vCPUs (Intel Xeon).", "r²SCAN single point with band energies, 2 runs (10 atoms, 6×6×6 k-mesh, spin-polarised): 11 s (bands at 5 k-points) and 25 s (bands at 20 k-points) on 4 vCPUs (Intel Xeon).", "Together these used 14 vCPU-minutes."]}}